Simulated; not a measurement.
{"formula": "CuScTe2", "space_group": "C2/m", "property": "lattice thermal conductivity", "of": {"temperature_K": 600}, "method": {"name": "the phonons' Boltzmann equation with three-phonon, four-phonon and isotope scattering, and wave-like tunnelling between branches, on forces from r²SCAN+rVV10", "program": "The DFT code, phono3py 4.13 and FourPhonon 1.3, with our own scripts for the force constants", "known_error": "In our tests near 300 K, some in PBEsol, crystals that were too anharmonic for this method or had imaginary modes came out at 0.3 to 4 times the measured value."}, "notes": ["The crystal is taken as perfectly ordered, and any mixing of its elements on one kind of site, as in a solid solution, would usually lower the conductivity, and greatly if their masses differ widely.", "An element's sites are numbered in the order in which the structure lists them.", "Wavevectors q are in the reciprocal axes of the conventional cell.", "The values leave out spin–orbit coupling.", "The remaining notes are on the crystal's structure and ground state.", "The ground state's two gaps alone don't show whether spin–orbit coupling has inverted the bands.", "r²SCAN+rVV10 puts Cu's and Ag's filled d levels too high, so such a compound's gap is typically 0.6 to 1.1 eV too narrow, and can close.", "With spin–orbit coupling a gap in r²SCAN+rVV10 is usually too narrow, unless the bands are inverted, so it needn't be nearer the real one than the gap without."], "caution": "Some of these results are doubtful; see the notes after them.", "values": {"conductivity_W_per_m_K": null}, "structure": {"cell": {"a": 15.099, "b": 4.141, "c": 7.174, "beta": 116.93}, "sites": [["Cu", "4i", 0.0642, 0, 0.4122], ["Sc", "4i", 0.2606, 0, 0.2764], ["Te", "4i", 0.1276, 0, 0.8107], ["Te", "4i", 0.3795, 0, 0.7236]], "relaxed_in": "r²SCAN+rVV10", "starting_structure": "a calculated one, made by putting other elements into a structure from the Materials Project or the Crystallography Open Database and relaxing it with the learned potential PET-OMat"}, "ground_state": {"method": "r²SCAN+rVV10", "program": "dft", "energy_above_hull_meV_per_atom": 14, "magnetic_order": "none"}, "notes_on_the_results": {"notes": ["The conductivity isn't settled, since in displacements as large as thermal motion's at 600 K the cubic forces are 32.0% of the harmonic ones, and we trust force constants of the lattice at rest only up to 30%. Its phonons' widths are on average 7.2% of their frequencies. The fitted force constants give no imaginary phonon.", "The solution itself came to 1.10 W/(m K), as a mean over directions. That and the figures below may be far off, and count as no values. In our tests, crystals that were too anharmonic mostly came out at 0.4 to 0.9 times their measured conductivities, but CuI at 4 times. The force constants were fitted to the forces in 178 randomly displaced supercells, without the long-range forces of Born charges, for which the crystal's gap in r²SCAN+rVV10 is too narrow.", "By direction, the solution came to 1.05 W/(m K) along a, 1.39 along b and 1.04 along c, and its principal values are 0.75, 1.15 and 1.39. The lowest lies 31° from the normal to a and b.", "The heat capacity is 1.64 MJ/(m³ K). In displacements as large as classical thermal motion's, the cubic forces are 32% of the harmonic ones. The strongest bonds set that figure, which says little of a loosely held atom. Over all the modes, most of which carry little heat, the phonons' widths are on average 7.2% of their frequencies, and would be 4.3% without four-phonon scattering. Four-phonon collisions make 29% of the scattering of those that carry the heat.", "Half of the heat is carried by phonons below 35 cm⁻¹, and nine tenths below 112, in a spectrum that reaches 255. Half is carried by free paths of over 15 nm, in modes that hold 0.72% of the heat capacity. Half is carried by phonons that are faster than 1.9 km/s, and half by those that live longer than 7.2 ps. These medians follow whichever modes still carry the heat, so more scattering can raise them.", "By frequency, in steps of 20 cm⁻¹ from zero, the shares of the heat are 22, 35, 22, 7, 3, 1, 1, 1, 1 and 3%, with 4% above 200. By branch, counted from the lowest at each wavevector, the first 6 carry 28, 26, 26, 3, 2 and 1%, and the other 18 together 15%.", "These are the 8 modes with the largest shares of the heat on this mesh of 1,350 wavevectors, each with its number of equivalent wavevectors, its frequency, speed and lifetime, and their joint share: branch 1 at q = (0, 1/15, 0), ×2, 10 cm⁻¹, 1.9 km/s, 150 ps, 3.4%; branch 3 at q = (1/5, 0, 0), ×2, 19 cm⁻¹, 3.8 km/s, 36 ps, 2.9%; branch 1 at q = (0, 0, 1/9), ×2, 12 cm⁻¹, 2.0 km/s, 96 ps, 2.5%; branch 2 at q = (1/5, 0, 0), ×2, 10 cm⁻¹, 2.2 km/s, 89 ps, 2.3%; branch 3 at q = (1/5, 0, −1/9), ×2, 20 cm⁻¹, 3.5 km/s, 29 ps, 2.2%; branch 3 at q = (0, 1/15, 1/9), ×4, 29 cm⁻¹, 3.5 km/s, 16 ps, 2.1%; branch 3 at q = (1/5, 1/15, 0), ×4, 28 cm⁻¹, 3.7 km/s, 14 ps, 2.1%; branch 1 at q = (1/5, 1/15, −1/9), ×4, 15 cm⁻¹, 1.8 km/s, 53 ps, 1.9%. The modes nearest Γ also stand for the longer waves that the mesh misses, so their shares, and those of the lowest frequencies, depend on the mesh. The four-phonon rates are sampled at random, so the lifetime and share of a mode that is scattered mostly that way can be far off.", "It would be 41% higher without four-phonon scattering, the same with one isotope of each element, and the same by relaxation times, which treat every collision as resisting the flow. Tunnelling between modes gives 17% of it, or 0.19 W/(m K), which is left out of the shares of the heat above. Our own correction for the longest sound waves, which phono3py's mesh samples poorly, gives 11% of the conductivity. In grains of 100 nm, whose walls scatter every phonon, it is 0.88 W/(m K), or 80% as much. That includes 0.19 W/(m K) of tunnelling, which was calculated again with the walls' scattering added to the modes' widths. Of the heat in those grains, tunnelling aside, half is carried below 41 cm⁻¹ and nine tenths below 171, and the lowest three branches carry 73%. With tunnelling, the conductivity within such a grain is 0.81 W/(m K) along a, 1.14 along b and 0.84 along c. Tunnelling isn't calculated again for the mean values without four-phonon scattering and with one isotope of each element, but is held at 0.19 W/(m K).", "By the fitted force constants, the lowest optical mode at Γ is 52 cm⁻¹, moving the atoms mostly along b, with 67% of its kinetic energy on Te (39% on Te1 and 28% on Te2) and 25% on Cu; and the lowest mode of the waves that double the cell, at the zone-boundary point q = (1, 0, 0), is 33 cm⁻¹, moving the atoms mostly along c, with 69% of its kinetic energy on Te (37% on Te2 and 32% on Te1), 15% on Cu and 15% on Sc. Under 40 cm⁻¹ the fit can be off by tens of cm⁻¹, and can hide a weak instability. A mode can be low because its atoms are heavy, so these shares needn't show which atom is held most loosely.", "At 600 K its phonons are strongly damped. Heat then also shifts their frequencies, which is left out, and can change the value by a third or more.", "A separate calculation of its harmonic spectrum, by frozen waves, found no imaginary mode at its own wavevectors.", "The remaining notes are on the crystal's structure and ground state.", "Another structure of this formula, one built by analogy with a form of AgScS₂, in space group R3m, lies 6 meV per atom below the crystal."]}, "run_times": {"this_property": ["Drawing of randomly displaced supercells: 1 s on 4 vCPUs (AMD EPYC).", "r²SCAN+rVV10 single point, 182 runs: from 11 s (32 atoms, 18 k-points) to 2.1 min (40 atoms, 24 k-points) on 16 vCPUs, summing to 99 min.", "phono3py and FourPhonon, phonon Boltzmann transport with three-phonon scattering and randomly sampled four-phonon processes, after a fit of force constants to given forces (8 atoms, 1,350 three-phonon q-points): 7.1 min on 16 vCPUs (Intel Xeon).", "Together these used 28 vCPU-hours."]}}